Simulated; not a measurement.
{"formula": "WRh2Pt", "space_group": "Ama2", "property": "orbital make-up of the electronic states", "method": {"name": "r²SCAN, with Löwdin's projections of the states", "program": "our DFT code", "known_error": "In our tests on 61 crystals, our DFT code and VASP agreed within 0.05 eV on a centre and 1 point on a share nine times in ten, but another choice of orbitals often changes a share by 10 to 60% of itself, and typically moves a centre by 0.1 eV, or by 0.3 for an early metal's d and 0.7 for a metal's p."}, "notes": ["Our DFT code projects the states on free atoms' orbitals, made orthogonal by Löwdin's method, and our own script averages over energy, so counts and shares are approximate.", "A shell's centre is the mean energy of the middle 80% of its filled states, over all its element's atoms, and its marks are the means around their 10% and 90% points. Its count includes its share of the bonds, so a formally empty shell has one too.", "Energies are from the Fermi level, and states are counted down to −12 eV, or −17 for W 5d. A shell may have gaps between its marks, so its centre is a mean and needn't be a level. Weight in a distant band can pull a mark far out, and the centre too.", "Densities of states are of both spins, and are converged to about 5%, except beside narrow peaks and in dips. Those at the Fermi level are averaged over about 0.1 eV, so beside a steep edge they take in its tail.", "The rest of the states lies in shells that aren't named, such as most elements' outer s, or in no orbital, as between the atoms. Most metals' empty p shells aren't projected on, so their neighbours' counts and shares take in part of that weight.", "These states are calculated without spin–orbit coupling, which would split Pt 5d and W 5d."], "structure": {"cell": {"a": 4.402, "b": 9.564, "c": 5.489}, "sites": [["W", "4b", 0.25, 0.1685, 0], ["Rh", "4b", 0.25, 0.1686, 0.4913], ["Rh", "4b", 0.25, 0.4182, 0.7455], ["Pt", "4b", 0.25, 0.4143, 0.2494]], "relaxed_in": "r²SCAN", "starting_structure": "a calculated one from the Open Quantum Materials Database"}, "values": {"filled_shells": {"W 5d": {"electrons_per_atom": 4.7, "centre_eV": -3.75, "lower_mark_eV": -6.5, "upper_mark_eV": -1.1}, "Rh 4d": {"electrons_per_atom": 8.2, "centre_eV": -3.36, "lower_mark_eV": -6.0, "upper_mark_eV": -1.0}, "Pt 5d": {"electrons_per_atom": 8.8, "centre_eV": -4.52, "lower_mark_eV": -6.7, "upper_mark_eV": -1.6}}, "states_at_the_fermi_level_per_eV_per_atom": 0.66, "mean_states_per_eV_per_atom_in_ranges_from_the_fermi_level": {"−1.5 to 0 eV": 0.7, "−0.3 to 0 eV": 0.75, "0 to 0.3 eV": 0.82, "0 to 1.5 eV": 0.98}, "shares_at_the_fermi_level_percent": {"Rh 4d": 58, "W 5d": 19, "Pt 5d": 17, "the rest": 5}, "states_at_the_fermi_level_per_eV_per_atom_of_its_element": {"W 5d": 0.51, "Rh 4d": 0.77, "Pt 5d": 0.45}}, "ground_state": {"method": "r²SCAN", "program": "our DFT code", "energy_above_hull_meV_per_atom": 20, "magnetic_order": "none"}, "notes_on_the_results": {"notes": ["Within 1.5 eV of the Fermi level the density of states, per eV and atom and averaged over about 0.1 eV, is highest (1.43) at +1.15 eV. Within 1.5 eV of the Fermi level it is lowest (0.49) at −0.55 eV."]}, "run_times": {"this_property": ["Our DFT code, r²SCAN single point with density of states (8 atoms, 8×8×8 k-mesh, 2,940-point k-mesh for the density of states): 39 s on 16 vCPUs (AMD EPYC)."]}}